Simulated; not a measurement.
{"formula": "Ag2Ru2O7", "space_group": "Fd-3m", "property": "Mössbauer parameters", "of": {"nucleus": "99Ru"}, "method": {"name": "r²SCAN", "program": "dft", "known_error": "In our tests its isomer shifts missed 11 measured ones by 0.06 mm/s on average, of a range of 1.9."}, "notes": ["The parameters are for atoms at rest. Velocities are for the γ ray of 89.4 keV. The coupling is eQVzz, for the excited level's tabulated quadrupole moment Q of +231 mb (Stone, IAEA, INDC(NDS)-0833, 2021).", "The hyperfine field rests on the calculated magnetic order, leaves out its orbital and dipolar parts, which can be as large, and isn't given as a value. In our tests on two oxides, with parallel spins, it was 0.9 and 2.9 times the measured one.", "The isomer shift is against Ru metal, from the density at the nucleus by a straight line that is fitted to the measured shifts of 11 sites. Four of those are complex ions, which we calculated in salts of our own choice. We haven't compared this nucleus's calculated couplings with measured ones.", "The gradients are those of the magnetic state, whose order, uneven filling of the orbitals or slight distortion can give a site a gradient or an asymmetry that the structure's symmetry forbids.", "The gradient at Ru depends on how its open d shell is filled, which spin–orbit coupling, left out here, can change. In our tests on four salts of Fe with nearly degenerate d orbitals, the splittings were mostly 1.6 to 3 times too large.", "A range runs over a site's atoms, which the magnetic state makes differ.", "The remaining notes are on the crystal's structure and ground state.", "Without a U, r²SCAN can turn an insulating oxide or halide with moments into a metal.", "r²SCAN can give a metal moments that are too large, or that the real one lacks, and can choose the wrong order."], "caution": "The crystal's structure or ground state is in some doubt; see the notes after the results.", "values": {"sites": {"Ru": {"isomer_shift_mm_per_s": {"from": 0.07, "to": 0.13}, "quadrupole_coupling_mm_per_s": {"from": -0.34, "to": -0.22}, "Vzz_1e21_V_per_m2": {"from": -4.39, "to": -2.87}, "asymmetry": {"from": 0.0, "to": 0.61}, "contact_hyperfine_field_T": null}}}, "structure": {"origin_choice": 2, "cell": {"a": 10.085}, "sites": [["Ag", "16c", 0, 0, 0], ["Ru", "16d", 0.5, 0.5, 0.5], ["O", "8a", 0.125, 0.125, 0.125], ["O", "48f", 0.4311, 0.125, 0.125]], "relaxed_in": "r²SCAN", "starting_structure": "a guess, made by putting other elements into another crystal's structure, and relaxing or resizing it with learned potentials"}, "ground_state": {"method": "r²SCAN", "program": "dft", "energy_above_hull_meV_per_atom": 0, "magnetic_order": "ferrimagnetic"}, "notes_on_the_results": {"notes": ["At Ru the calculation gives a contact hyperfine field of −36.2 to +33.4 T, counted as positive along the crystal's net spin moment.", "By Löwdin's projections, Ru's d orbitals hold 5.97 electrons, and dxy + dx²−y² − (dxz + dyz)/2 − dz² is +0.02, with z along the axis of Vzz. These counts move charge from anions to cations, so they compare only between sites with like neighbours, and to about 0.03 electron. A positive imbalance makes Vzz more positive, but uneven p orbitals, which aren't counted, often outweigh it.", "The remaining notes are on the crystal's structure and ground state.", "In its magnetic order, a distortion strains the crystal by up to 0.4% and shifts atoms by up to 0.09 Å, which is averaged out in the structure that is given.", "The ground state leaves out spin–orbit coupling, which is strong on Ru, and can change or remove the moments, and with them the order and any gap."]}, "run_times": {"this_property": ["r²SCAN single point with electric field gradients, 2 runs (22 atoms, spin-polarised): 46 s (7×7×7 k-mesh) and 2.2 min (9×9×9 k-mesh) on 16 vCPUs (Intel Xeon).", "r²SCAN single point (22 atoms, 432 k-points, spin-polarised): 60 s on 16 vCPUs (Intel Xeon).", "Together these used 63 vCPU-minutes."]}}